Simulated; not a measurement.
{"what": "Modifying a surface, as before an etch: added HF, on bare InP(110)", "coverage": "3 HF molecules in the cell, which is 2.0 per nm², or 1/2 for each (1×1) cell of the unreconstructed face", "series": "The coverage changes, through 1, 3, 6, 9 and 12 in the cell.", "method": "Plane-wave PAW DFT in our DFT code, with a smooth cutoff centred on 570 eV, a Γ-centred 3×3 mesh, a dipole correction, and Gaussian smearing of 0.02 eV, extrapolated to zero. Slabs and gases were relaxed in r²SCAN+rVV10. RPBE, rev-vdW-DF2 and HSE06 are single points on the r²SCAN+rVV10 structures and lattice, and of those only rev-vdW-DF2 has dispersion. The cell keeps the untreated lattice, so a modified layer can be strained. Energies have no zero-point, thermal or spin–orbit terms, and none is a barrier. Each slab's energy had a search for lower electronic states, spin-polarised ones included (a lighter one in HSE06). Each gas is the lowest of a few shapes, in each functional's own lowest spin, which needn't be the measured ground state.", "starting_surface": "In₃₀P₃₀, over 147.0 Å². The slab was cut from the bulk crystal, with 5 atomic layers and a bare, relaxed back. The lowest 2 are held.", "search": "Basin hopping with short anneals, on the learned potentials PET-MAD-XS and PET-MAD-S (1.6), which have no spin, tried 6,275 structures, with the added atoms on the surface, in its bonds and beneath it. From the lowest, 400 more were tried on another learned potential. The lowest structures on like materials and with other added elements were also tried here, first on a learned potential. The surface's own atoms could move, but none was added or lost. A structure didn't count if a molecule had come off (but for a hydride that hydrogen bonds hold), if two like added atoms had bonded, if one lay among the held atoms, or if it stood over 6 Å above the starting top. DFT calculated 20 of them and relaxed 17, with PET-MAD-S choosing the optimiser's steps. The lowest in this cell needn't be the real surface's form, nor one that it can reach.", "known_errors": "This kind's check against measurements passed for structures, and missed for energies and levels. In r²SCAN+rVV10, 25 bond lengths of adatoms on metals, Si and Ge were off by a mean 1.3% (0.03 Å), and the commonest site was right in all 30 layers, though for I on Ni(100) the lowest structure was a rebuilt one, and not the measured overlayer. It overbound H, O, Cl and I on metals by a mean 12% of the bond to the free atom (0.41 eV in 14 cases, against a mark of 8%), and by 28% in the four with a halogen. On those 14, rev-vdW-DF2 erred by 12% and RPBE by 5%. They take the lowest calculated coverage, which can be below the measured one. In r²SCAN+rVV10, eight changes of a work function, ionisation energy or electron affinity were off by a mean 38% (0.51 eV, against a mark of 25%), and 11 of 12 measured signs were right. The largest error was 87% (2.6 eV), for O on diamond, where the search found a rebuilt layer that the real surface needn't have. No binding energy was checked on a semiconductor. Against nine measured enthalpies of reactions among main-group gases, the bare electronic energies were off by a mean 2% (0.16 eV) in r²SCAN+rVV10, 8% in RPBE, 5% in rev-vdW-DF2 and 2% in HSE06. Against four of tungsten's fluorides, which also lack spin–orbit coupling, r²SCAN+rVV10 overbound by a mean 7% (0.9 eV). Removal energies haven't been checked against measurements, and aren't etch rates. They can jump by several eV between coverages, with how well the hole heals. Of about 1,600 whose remaining atoms another calculation also reached, a fifth were over 10% lower with the rest in its lowest known form. RPBE's removal energies can be far below the others'. In one test each on Si, TiN and HfO₂, relaxing the slabs in RPBE at its own volume raised them by 1, 5 and 19% (up to 0.65 eV), which closed under a fifth of that difference. A second search, twice as hard and from another seed, ended over 0.05 eV a cell above or below the first in 3 of 78 plain overlayers, and in 33 of 76 rebuilt layers. Those 33 differed by a median 3% of the mean reaction energy (0.04 eV), and four by over 10%. On the same structures and one k-point, VASP differed from our DFT code by a mean 0.7% in both 173 reaction energies (0.01 eV) and 100 removal energies (0.03 eV). Lower structures can still have been missed. A rebuilt layer's shift of levels depends on the structure that its search ended in, which all the methods share. In 76 such layers a second search moved it by a mean 22% (0.24 eV) in r²SCAN+rVV10, and by up to 2 eV, with a change of sign. It moved 78 plain overlayers' shifts by a mean 4%, and seven of those by 0.05 to 0.5 eV.", "lowest_structure_in_r²SCAN+rVV10": "Back bonds broken in the cell: 2. Added atoms that lie beneath a neighbour: 3. Atoms other than H, N, O, S and halogens that lie over 1.2 Å from the starting places that they best match: 2 P (up to 2.3 Å). Still whole: 0 of the 3 HF.", "reaction_energies_eV (negative is downhill)": [{"reaction": "HF(g) → HF(surface, split or whole)", "mean_from_the_starting_surface": {"r²SCAN+rVV10": -1.19, "RPBE": -0.68, "rev-vdW-DF2": -0.97, "HSE06": -0.85}, "methods_on_its_sign": "they agree", "mean_from_1_to_3_in_the_cell": {"r²SCAN+rVV10": -1.31, "RPBE": -0.73, "rev-vdW-DF2": -1.05, "HSE06": -0.92}}], "taking_off_an_atom": {"about": "The energy to take one atom of the surface into the gas, alone or with ligands from within 5 Å. PET-MAD-S ranked up to 12 unlike atoms that have enough within that reach, mostly with only their own and the nearest others, and DFT relaxed what the easiest of those left behind. That had no further search, so each value is an upper bound on its reaction's energy in this cell. A lone atom was taken from a modified site. Bonds and moves are net changes, since a like atom can drop into the hole. Only these products were tried.", "from_this_surface": [{"leaves_as": "In(g)", "its_unpaired_electrons_in_r²SCAN+rVV10": 1, "energy_eV": {"r²SCAN+rVV10": 4.95, "RPBE": 3.47, "rev-vdW-DF2": 4.17, "HSE06": 4.55}, "methods_on_the_sign": "they agree", "bonds_cut": {"In–P": 3, "In–F": 1}, "net_bonds_gained_by_the_rest": {"In–F": 1, "P–P": 2, "In–P": -1}, "atoms_tried": 5, "largest_move_of_the_rest_Å": 2.76}, {"leaves_as": "InF₃(g)", "its_unpaired_electrons_in_r²SCAN+rVV10": 0, "energy_eV": {"r²SCAN+rVV10": 4.51, "RPBE": 2.98, "rev-vdW-DF2": 3.86, "HSE06": 3.74}, "methods_on_the_sign": "they agree", "bonds_cut": {"In–P": 3, "In–F": 5}, "net_bonds_gained_by_the_rest": {"In–P": 2}, "its_ligands": "It had 1 of its 3 ligands, and took 2 from other atoms.", "atoms_tried": 2, "largest_move_of_the_rest_Å": 3.12, "with_the_rest_in_its_lowest_known_form": {"about": "Another calculation reached a lower structure of the remaining atoms, by taking InCl₃ off the surface with added HCl (3 in the cell). Getting there from this one may take several hops, which weren't calculated.", "energy_eV": {"r²SCAN+rVV10": 4.38, "RPBE": 2.8, "rev-vdW-DF2": 3.71, "HSE06": 3.61}}}], "from_the_starting_surface": [{"leaves_as": "In(g)", "its_unpaired_electrons_in_r²SCAN+rVV10": 1, "energy_eV": {"r²SCAN+rVV10": 5.54, "RPBE": 4.17, "rev-vdW-DF2": 4.62, "HSE06": 5.3}, "methods_on_the_sign": "they agree", "bonds_cut": {"In–P": 3}, "net_bonds_gained_by_the_rest": {"P–P": 2, "In–P": -2}, "atoms_tried": 2, "largest_move_of_the_rest_Å": 1.55, "with_the_rest_in_its_lowest_known_form": {"about": "Another calculation reached a lower structure of the remaining atoms, by taking InO off the surface with added O (1 in the cell). Getting there from this one may take several hops, which weren't calculated.", "energy_eV": {"r²SCAN+rVV10": 5.02, "RPBE": 3.9, "rev-vdW-DF2": 4.41, "HSE06": 4.75}}}]}, "the_modified_layer": {"about": "All in r²SCAN+rVV10, as means over each group. For the surface's own atoms, two numbers are the values before and after the modification. Bonds are judged by distance. A back bond joins two of the starting surface's atoms, other than H and terminal groups, and counts as broken once it's 25% longer or another atom has gone into it. ICOHP (more negative for a stronger covalent bond, and not a bond energy) and the bond order ICOBI come from our DFT code's own, still provisional projection, and compare only between bonds of the same elements. Bader's charges are left out where their basins are in doubt. Löwdin's depend on the projection, and show only trends.", "added_atoms": [{"atoms": "3 F, bonded to 2 In, with at least one of those over 0.6 Å above it", "height_over_those_Å": 0.28, "Bader_charge_e": -0.8, "Löwdin_charge_e": -0.52, "F–In": {"length_Å": 2.162, "range_Å": [2.1, 2.29], "ICOHP_eV": -3.16, "ICOBI": 0.33}}, {"atoms": "3 H, bonded to 1 P", "height_over_those_Å": 0.62, "Bader_charge_e": -0.49, "Löwdin_charge_e": 0.06, "H–P": {"length_Å": 1.417, "ICOHP_eV": -6.49, "ICOBI": 0.97}}], "lowest_and_highest_added_atom_over_the_starting_top_Å": [-1.17, 1.97], "mean_distance_to_the_nearest_like_added_atom_Å": {"H": 2.88, "F": 2.81}, "the_surface's_atoms": [{"atoms": "4 In, bonded to 1 F of the added atoms", "rise_Å": 0.2, "Bader_charge_e": [0.89, 1.15], "change_of_Löwdin_charge_e": 0.2, "back_bonds_an_atom": {"before": 3.2, "kept": 3.0, "broken": 0.2}, "kept_back_bonds": {"to": "P", "length_Å": [2.525, 2.556], "ICOHP_eV": [-4.76, -4.53], "ICOBI": [0.871, 0.811]}}, {"atoms": "1 In, bonded to 2 F of the added atoms", "rise_Å": -0.11, "Bader_charge_e": [0.93, 1.35], "change_of_Löwdin_charge_e": 0.4, "back_bonds_an_atom": {"before": 4.0, "kept": 3.0, "broken": 1.0}, "kept_back_bonds": {"to": "P", "length_Å": [2.563, 2.561], "ICOHP_eV": [-4.35, -4.4], "ICOBI": [0.75, 0.737]}}, {"atoms": "1 P, bonded to 1 H of the added atoms", "rise_Å": 1.44, "Bader_charge_e": [-0.82, -0.01], "change_of_Löwdin_charge_e": 0.11, "back_bonds_an_atom": {"before": 3.0, "kept": 2.0, "broken": 1.0}, "kept_back_bonds": {"to": "In", "length_Å": [2.509, 2.538], "ICOHP_eV": [-5.07, -4.8], "ICOBI": [0.967, 0.922]}}, {"atoms": "1 P, bonded to 2 H of the added atoms", "rise_Å": 1.02, "Bader_charge_e": [-0.82, 0.72], "change_of_Löwdin_charge_e": 0.38, "back_bonds_an_atom": {"before": 3.0, "kept": 2.0, "broken": 1.0}, "kept_back_bonds": {"to": "In", "length_Å": [2.509, 2.655], "ICOHP_eV": [-5.07, -3.85], "ICOBI": [0.967, 0.684]}}], "broken_back_bonds_in_the_cell": 2}, "levels_eV": {"about": "The edges are the highest filled and lowest empty levels on the mesh, from the vacuum over the top face. The whole slab's are often states of its untreated back, so the upper half's take only levels with a third or more of their weight above about the starting slab's middle, and can jump by 1 eV or more as a level crosses that share. They are a thin slab's, which may be surface states, and aren't the bulk's ionisation energy or electron affinity.", "edges": {"r²SCAN+rVV10": {"before": {"whole_slab": [-5.41, -4.01], "upper_half": [-5.41, -4.01]}, "after": {"whole_slab": [-5.28, -3.77], "upper_half": [-5.28, -3.77]}}, "HSE06": {"before": {"whole_slab": [-5.6, -3.83], "upper_half": [-5.6, -3.83]}, "after": {"whole_slab": [-5.49, -3.61], "upper_half": [-5.49, -3.61]}}}, "rise_of_the_vacuum_level_over_the_held_atoms'_potential": {"r²SCAN+rVV10": -0.17, "RPBE": -0.14, "rev-vdW-DF2": -0.16, "HSE06": -0.15}}, "other_structures": {"others_that_r²SCAN+rVV10_relaxed_to_within_0.01_to_0.2_eV_a_cell": 4, "some_with_other_sites_or_bonds (which needn't be the next lowest)": [{"r²SCAN+rVV10_energy_above_this_one_eV_a_cell": 0.26, "added_atoms": "3 H bonded to 1 P; 1 F bonded to 1 In; 1 F bonded to 2 In; 1 F bonded to 2 In, with at least one of those over 0.6 Å above it. Broken bonds of the surface's own: 1."}, {"r²SCAN+rVV10_energy_above_this_one_eV_a_cell": 0.36, "added_atoms": "3 F bonded to 1 In; 3 H bonded to 1 P. Broken bonds of the surface's own: 0."}]}, "structure": {"about": "Relaxed in r²SCAN+rVV10, in Cartesian Å, and without its 36 deepest atoms.", "cell": [[12.486, 0.0, 0.0], [0.0, 11.772, 0.0], [0.0, 0.0, 28.0]], "added": ["H 6.12 0.77 12.74", "H 6.07 10.41 12.69", "H 10.42 10.25 12.21", "F 5.20 1.72 9.80", "F 10.90 1.72 9.72", "F 7.91 1.68 9.60"], "others": ["P 10.40 11.67 12.22", "P 6.09 11.49 11.79", "P 1.92 1.58 10.89", "P 10.43 7.57 10.78", "P 6.21 7.56 10.77", "P 2.09 7.55 10.77", "In 8.48 11.66 10.57", "In 12.28 0.20 10.52", "In 3.90 0.12 10.40", "In 8.33 6.39 10.14", "In 0.01 6.32 10.12", "In 4.15 6.29 10.09", "In 2.11 2.81 8.65", "In 2.03 8.83 8.54", "In 6.22 8.81 8.53", "P 12.45 10.34 8.52", "In 10.42 8.80 8.50", "P 8.33 4.48 8.50", "P 4.20 4.35 8.50", "P 0.09 4.42 8.47", "P 8.33 10.25 8.47", "P 4.13 10.29 8.46", "In 6.35 2.88 8.43", "In 10.43 3.11 8.23"]}, "run_times": ["r²SCAN+rVV10 relaxation of the starting surface in our DFT code, with other functionals' single points (60 atoms): 1,436 s on 16 vCPUs (AMD EPYC 9755).", "r²SCAN+rVV10 relaxations of a gas in our DFT code, with other functionals' single points, 3 runs (1 to 4 atoms): 164 to 1,851 s each on 8 vCPUs (AMD EPYC, Intel Xeon).", "relaxations with the treatment undone, on the learned potential PET-MAD-S (1.6): 29 s on 16 vCPUs (Intel Xeon).", "r²SCAN+rVV10 relaxations of the surfaces that products leave behind, in our DFT code, with other functionals' single points (59 atoms): 3,367 s on 16 vCPUs (AMD EPYC).", "HSE06 single points in our DFT code, from r²SCAN+rVV10's states, 2 runs (59 to 66 atoms): 3,397 to 3,872 s each on 32 vCPUs (AMD EPYC 9755, Intel Xeon).", "basin hopping on the learned potentials PET-MAD-XS and PET-MAD-S (1.6), 2 runs (66 atoms): 918 to 984 s each on 16 vCPUs (AMD EPYC).", "random changes to structures, with no calculation, 2 runs: 4 s each on 4 vCPUs (AMD EPYC).", "relaxations with a learned potential, and not DFT, 4 runs (66 atoms): 1 to 25 s each on one shared H100.", "r²SCAN+rVV10 relaxations of a coverage's candidates in our DFT code, with other functionals' single points (66 atoms): 3,677 s on 16 vCPUs (AMD EPYC).", "r²SCAN+rVV10 relaxations of the surfaces that products leave behind, in our DFT code, with other functionals' single points (65 atoms): 5,050 s on 32 vCPUs (Intel Xeon)."]}